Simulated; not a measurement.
{"material": "amorphous Hf₀.₉Dy₀.₁O₁.₉₅ on 4H-SiC", "family": "amorphous insulators on GaN and silicon carbide", "design": {"channel": "4H-SiC", "host": "Hf", "guest": "Dy", "share": 0.1, "nitrogen": 0}, "what": "one cell of amorphous Hf₀.₉Dy₀.₁O₁.₉₅", "formula": "Dy4Hf31O68", "method": "Quenched from the melt with the learned potential PET-MAD, which also gave the vibrations, and relaxed with its cell in r²SCAN (our DFT code). The gap with vibrations is from one snapshot, so its difference from the gap at rest is noisy. A gap is at Γ. It passes over one filled level for every 20 anions, and up to as many empty ones that are spread over fewer than ten atoms. The optical permittivity is from r²SCAN in VASP.", "check_against_measurements": {"summary": "Barriers for holes were compared with 18 photoemission values from three groups, mostly of simple oxides on GaN. A change of insulator within one group's values was 0.63 eV off, against 1.03 eV for predicting no change, but among the metal oxides alone it was hardly better than predicting no change. Barriers for electrons failed the same check (1.6 eV off, no better than no change), and oxynitrides, the interface's own dipole and the other properties are unchecked.", "properties": {"barrier for holes": {"bar": "missed, with an error in a change of 0.63 eV, where 0.5 was allowed and predicting no change gives 1.03", "least_change_taken_as_resolved": "0.65 eV"}}, "failed": {"barrier for electrons": "an error in a change of 1.63 eV, against a bar of 0.50 and 1.60 for predicting no change"}}, "known_limit": "Against 12 measured cases on GaN and SiC, ten of this method's conduction edges were within about 0.8 eV, as often high as low. MgO's was about 3 eV too low, and that of an oxide of Al and Ti 1.5 eV too high. So a change in the barrier for electrons between insulators was no better than predicting none. Where our DFT code holds a lanthanide's 4f shell in the core, it uses pslibrary's PAW files with an added f projector. That projector was set by agreement with VASP, so a repeat in VASP isn't wholly independent.", "caveats": ["The learned potential treated Dy as Y. DFT has Dy with its 4f shell in the core, so the edges leave out any 4f levels.", "By our own rule, a cell is partly crystallised if its cations' strongest Bragg peak is over half a perfect crystal's. Glassy ones have 0.15 to 0.4 of it, and some lie between.", "The hybrid's gaps of these glasses can miss those of real films by about 2 eV either way. Silica's is 9.9 eV against a measured 8.9 (Afanas'ev and Stesmans, 2000), and MgO's barriers on GaN are 2.3 eV for holes and 0.1 for electrons, against a measured 1.2 and 2.8 (Supardan and colleagues, 2019)."], "quench_ps": 13.8, "partly_crystallised": false, "density_g_cm3": 9.036, "optical_permittivity_zz": 4.115, "gap_ev": {"r2scan": 4.716, "hse06": 5.813, "dielectric_dependent_pbe0": 6.504, "dielectric_dependent_pbe0_with_vibrations": 5.807}, "cations": {"Dy": {"anions_around": 6.5, "median_bond_angstrom": 2.297}, "Hf": {"anions_around": 6.516, "median_bond_angstrom": 2.11}}, "largest_force_left_ev_angstrom": 0.021, "structure_from_learned_potential": {"lattice_angstrom": [[11.093, 0.0, 0.0], [0.0, 11.093, 0.0], [0.0, 0.0, 11.093]], "sites_fractional": [["Dy", 0.35, 0.1068, 0.4042], ["O", 0.1099, 0.2029, 0.195], ["Hf", 0.9907, 0.9621, 0.8951], ["Hf", 0.276, 0.445, 0.3382], ["Hf", 0.9266, 0.698, 0.1019], ["Hf", 0.164, 0.8654, 0.6663], ["O", 0.023, 0.9822, 0.616], ["O", 0.3959, 0.8911, 0.3423], ["O", 0.23, 0.4852, 0.1578], ["O", 0.4196, 0.0792, 0.9313], ["O", 0.1509, 0.6735, 0.6506], ["O", 0.5083, 0.2297, 0.4165], ["Hf", 0.2175, 0.0741, 0.1194], ["O", 0.8135, 0.122, 0.0369], ["Hf", 0.8296, 0.9139, 0.64], ["O", 0.6028, 0.2178, 0.9085], ["O", 0.4979, 0.9532, 0.7645], ["Hf", 0.4487, 0.8913, 0.5982], ["O", 0.9786, 0.1568, 0.8638], ["Hf", 0.2652, 0.3839, 0.6781], ["Dy", 0.4968, 0.6612, 0.3446], ["Hf", 0.6411, 0.6694, 0.6326], ["O", 0.6575, 0.5216, 0.2433], ["O", 0.1087, 0.7977, 0.4433], ["O", 0.2653, 0.6376, 0.3798], ["O", 0.8942, 0.2617, 0.2151], ["Hf", 0.7763, 0.1823, 0.8516], ["O", 0.0647, 0.3575, 0.0032], ["O", 0.6899, 0.6862, 0.4404], ["O", 0.4099, 0.3301, 0.0907], ["O", 0.7315, 0.2188, 0.3774], ["Hf", 0.0678, 0.6397, 0.8148], ["O", 0.8216, 0.9976, 0.8101], ["O", 0.2194, 0.4641, 0.526], ["Hf", 0.2366, 0.652, 0.0722], ["Hf", 0.0104, 0.9599, 0.4028], ["O", 0.6059, 0.0347, 0.12], ["O", 0.926, 0.5778, 0.4955], ["O", 0.8483, 0.7437, 0.2633], ["Hf", 0.2571, 0.3778, 0.0109], ["Hf", 0.9805, 0.1737, 0.6033], ["O", 0.8808, 0.8472, 0.4809], ["Hf", 0.0092, 0.351, 0.8305], ["O", 0.1788, 0.9579, 0.8262], ["O", 0.0053, 0.8071, 0.7785], ["Hf", 0.2349, 0.8078, 0.3019], ["O", 0.5007, 0.8349, 0.9898], ["O", 0.8447, 0.3366, 0.9382], ["O", 0.3926, 0.5079, 0.6992], ["O", 0.696, 0.5088, 0.6645], ["Hf", 0.7491, 0.1206, 0.2194], ["Hf", 0.3565, 0.911, 0.8941], ["O", 0.8907, 0.8435, 0.9954], ["O", 0.4746, 0.0705, 0.5657], ["O", 0.4544, 0.4657, 0.3584], ["O", 0.1086, 0.2738, 0.6915], ["O", 0.0511, 0.0277, 0.0509], ["Hf", 0.4782, 0.9064, 0.1643], ["O", 0.9467, 0.3192, 0.4973], ["O", 0.3558, 0.5382, 0.9666], ["O", 0.7377, 0.4381, 0.4439], ["Hf", 0.3886, 0.6323, 0.8153], ["Hf", 0.0383, 0.2913, 0.3375], ["O", 0.1114, 0.7394, 0.1786], ["O", 0.6581, 0.1665, 0.6925], ["O", 0.8257, 0.0823, 0.5581], ["O", 0.8643, 0.2877, 0.7104], ["O", 0.0838, 0.4675, 0.347], ["O", 0.1788, 0.4543, 0.8279], ["Hf", 0.1093, 0.6076, 0.4814], ["O", 0.1608, 0.9768, 0.2905], ["Hf", 0.845, 0.4416, 0.5971], ["Dy", 0.6921, 0.7912, 0.9162], ["O", 0.8928, 0.5286, 0.1846], ["Hf", 0.9796, 0.2046, 0.061], ["O", 0.7617, 0.7665, 0.7242], ["Hf", 0.7345, 0.8571, 0.3625], ["O", 0.2946, 0.9111, 0.072], ["O", 0.3643, 0.7189, 0.1847], ["O", 0.6404, 0.278, 0.1669], ["Hf", 0.6097, 0.3567, 0.3365], ["O", 0.4856, 0.7209, 0.5429], ["O", 0.5586, 0.6826, 0.7999], ["Hf", 0.8087, 0.5768, 0.3404], ["O", 0.9581, 0.5103, 0.7447], ["O", 0.8703, 0.99, 0.2894], ["O", 0.0514, 0.6152, 0.991], ["O", 0.2392, 0.274, 0.3722], ["O", 0.7709, 0.6373, 0.0073], ["O", 0.3896, 0.0912, 0.1978], ["O", 0.3711, 0.2488, 0.7117], ["Dy", 0.7529, 0.4523, 0.0757], ["O", 0.3408, 0.8044, 0.7283], ["O", 0.0534, 0.1322, 0.4396], ["Hf", 0.5041, 0.1848, 0.0645], ["O", 0.6581, 0.9115, 0.5544], ["O", 0.2364, 0.7217, 0.8995], ["O", 0.6028, 0.7985, 0.2407], ["Hf", 0.6462, 0.1144, 0.5027], ["O", 0.2332, 0.1984, 0.9943], ["O", 0.6431, 0.014, 0.3454], ["Hf", 0.4966, 0.1386, 0.7653], ["O", 0.2781, 0.9493, 0.5529]]}, "structure_after_r2scan": {"lattice_angstrom": [[11.0, -0.285, -0.441], [-0.285, 11.201, -0.176], [-0.441, -0.176, 10.873]], "sites_fractional": [["Dy", 0.3345, 0.1335, 0.4615], ["O", 0.1289, 0.2262, 0.2145], ["Hf", 0.0035, 0.9633, 0.8832], ["Hf", 0.2698, 0.4618, 0.3601], ["Hf", 0.922, 0.6735, 0.103], ["Hf", 0.1623, 0.8619, 0.65], ["O", 0.0658, 0.0017, 0.5951], ["O", 0.4374, 0.8414, 0.3863], ["O", 0.253, 0.4859, 0.1692], ["O", 0.4017, 0.1119, 0.8827], ["O", 0.1284, 0.6792, 0.6681], ["O", 0.5089, 0.2241, 0.4227], ["Hf", 0.2289, 0.0845, 0.1585], ["O", 0.8263, 0.1122, 0.0289], ["Hf", 0.805, 0.8837, 0.6445], ["O", 0.624, 0.2088, 0.8898], ["O", 0.5158, 0.9528, 0.7646], ["Hf", 0.4641, 0.8645, 0.5806], ["O", 0.9796, 0.1262, 0.8109], ["Hf", 0.2759, 0.3761, 0.6551], ["Dy", 0.4965, 0.6577, 0.3359], ["Hf", 0.5823, 0.6006, 0.6825], ["O", 0.6257, 0.5205, 0.2338], ["O", 0.1004, 0.797, 0.4542], ["O", 0.2644, 0.6473, 0.379], ["O", 0.8981, 0.2529, 0.2195], ["Hf", 0.7932, 0.1716, 0.8362], ["O", 0.1288, 0.3116, 0.9836], ["O", 0.684, 0.6886, 0.4163], ["O", 0.4813, 0.3794, 0.9864], ["O", 0.7274, 0.2125, 0.3709], ["Hf", 0.033, 0.679, 0.8308], ["O", 0.8023, 0.9721, 0.8182], ["O", 0.224, 0.5069, 0.547], ["Hf", 0.215, 0.6526, 0.0886], ["Hf", 0.0019, 0.9603, 0.4043], ["O", 0.582, 0.0588, 0.1031], ["O", 0.9181, 0.5764, 0.494], ["O", 0.849, 0.7395, 0.2567], ["Hf", 0.3024, 0.3962, 0.0164], ["Hf", 0.9846, 0.1687, 0.6128], ["O", 0.8747, 0.8496, 0.4821], ["Hf", 0.031, 0.3738, 0.8359], ["O", 0.1765, 0.9465, 0.8223], ["O", 0.9762, 0.8296, 0.7308], ["Hf", 0.2499, 0.8293, 0.3389], ["O", 0.491, 0.8529, 0.9927], ["O", 0.8907, 0.3182, 0.9442], ["O", 0.4184, 0.5004, 0.7072], ["O", 0.6974, 0.4747, 0.6868], ["Hf", 0.7441, 0.1226, 0.2068], ["Hf", 0.3666, 0.9311, 0.884], ["O", 0.9592, 0.7974, 0.9607], ["O", 0.4854, 0.0512, 0.5603], ["O", 0.4499, 0.4575, 0.3693], ["O", 0.119, 0.2895, 0.6982], ["O", 0.0715, 0.0536, 0.0404], ["Hf", 0.477, 0.9197, 0.181], ["O", 0.943, 0.3205, 0.5067], ["O", 0.3602, 0.577, 0.9993], ["O", 0.7264, 0.4392, 0.4416], ["Hf", 0.3448, 0.6247, 0.8238], ["Hf", 0.0305, 0.2957, 0.3534], ["O", 0.0949, 0.7221, 0.1951], ["O", 0.6713, 0.1714, 0.6731], ["O", 0.8309, 0.0648, 0.568], ["O", 0.8793, 0.2954, 0.7163], ["O", 0.0772, 0.4732, 0.3482], ["O", 0.2295, 0.4569, 0.8295], ["Hf", 0.0974, 0.6168, 0.4839], ["O", 0.1373, 0.9655, 0.286], ["Hf", 0.8436, 0.4399, 0.6016], ["Dy", 0.6628, 0.8084, 0.9106], ["O", 0.8546, 0.5176, 0.1711], ["Hf", 0.9874, 0.2144, 0.0688], ["O", 0.7079, 0.7481, 0.7184], ["Hf", 0.7291, 0.852, 0.3451], ["O", 0.3189, 0.9755, 0.0556], ["O", 0.3355, 0.7723, 0.1822], ["O", 0.6379, 0.2859, 0.1592], ["Hf", 0.5979, 0.3488, 0.3338], ["O", 0.4921, 0.6872, 0.5517], ["O", 0.5282, 0.6647, 0.8416], ["Hf", 0.7926, 0.5783, 0.3357], ["O", 0.9636, 0.5206, 0.7483], ["O", 0.855, 0.9905, 0.2824], ["O", 0.0412, 0.5758, 0.9892], ["O", 0.2353, 0.305, 0.448], ["O", 0.7517, 0.6569, 0.0008], ["O", 0.3598, 0.0317, 0.2851], ["O", 0.3758, 0.2321, 0.6547], ["Dy", 0.6766, 0.4769, 0.0533], ["O", 0.339, 0.7996, 0.7295], ["O", 0.0438, 0.1373, 0.4342], ["Hf", 0.5048, 0.2035, 0.0276], ["O", 0.6493, 0.9075, 0.5313], ["O", 0.207, 0.7203, 0.9108], ["O", 0.5958, 0.7898, 0.2132], ["Hf", 0.6505, 0.1014, 0.4901], ["O", 0.343, 0.2326, 0.1057], ["O", 0.6283, 0.0035, 0.3171], ["Hf", 0.508, 0.1354, 0.7365], ["O", 0.2881, 0.9226, 0.5284]]}, "run_times": ["r²SCAN and HSE06 on the channel's crystal in our DFT code (8 atoms): 8 s on 16 vCPUs (Intel Xeon).", "melt, quench and vibrations of the glass with PET-MAD, 6 runs (103 atoms): 875 to 1,876 s each on 4 vCPUs (AMD EPYC, Intel Xeon).", "r²SCAN relaxation of the glass in our DFT code, 6 runs (103 atoms): 170 to 494 s each on 16 vCPUs (AMD EPYC, Intel Xeon).", "levels of the glass in our DFT code, once with HSE06 and twice with dielectric-dependent PBE0, 6 runs (103 atoms): 437 to 1,045 s each on 16 vCPUs (AMD EPYC, Intel Xeon).", "melt and quench of the insulator on the channel with PET-MAD, 10 runs (283 atoms): 906 to 2,776 s each on 16 vCPUs (AMD EPYC, Intel Xeon).", "r²SCAN relaxation of the stack in our DFT code, 10 runs (379 atoms): 238 to 1,894 s each on 16 vCPUs (AMD EPYC, Intel Xeon)."]}